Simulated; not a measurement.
{"formula": "CaAl6(SO4)4(OH)12", "space_group": "R-3m", "property": "refractive index and optical absorption", "method": {"name": "r²SCAN+rVV10 by independent particles, moved to HSE06's gap, without excitons, local fields, phonons or spin–orbit coupling", "program": "dft", "known_error": "In our tests on 54 crystals with direct gaps over 1.2 eV, it missed the refractive index measured below the gap by 3% on average, while Abbe numbers were about a quarter too high, and absorption near the edge was often only half the measured."}, "notes": ["Local fields would lower the index and the absorption most for light polarised perpendicular to its layers. In our tests on four layered semiconductors, that index less the one within the layers was 0.2 to 0.6 too high, so a large birefringence may be half the real one, and a small one many times too small or of the wrong sign.", "But for a few atoms, the crystal's cell is nearly 2 copies of a smaller one. The smaller cell's bands and phonon branches are folded into this one's zone, so a gap may be direct, or a state or mode lie at Γ, only by that folding.", "The onsets share the error of HSE06's gap. In our tests on 19 crystals other than halides to which it gave over 6 eV, HSE06 missed the measured gap, mostly an edge of absorption, by 0.65 eV on average, and was usually too narrow.", "The remaining notes are on the crystal's structure and ground state.", "The gap in r²SCAN+rVV10 is typically 20 to 30% too narrow, by our tests."], "values": {"refractive_index_at_long_wavelengths": 1.6, "electronic_permittivity": 2.55, "refractive_index_at_589_nm": 1.61, "refractive_index_at_589_nm_by_polarisation": {"across c": 1.6, "along c": 1.61}, "birefringence_at_long_wavelengths": 0.007, "birefringence_at_589_nm": 0.008, "abbe_number": 94, "onset_of_direct_absorption_at_1_per_μm_eV": 8.57, "onset_above_band_gap_eV": 0.62, "onset_of_direct_absorption_at_10_per_μm_eV": 9.59, "direct_absorption_at_589_nm_per_μm": 0, "efficiency_of_an_ideal_solar_cell_0.5_μm_thick_by_direct_absorption_percent": 0.0}, "structure": {"cell": {"a": 6.962, "c": 32.873}, "sites": [["Ca", "3a", 0, 0, 0], ["Al", "18h", 0.1653, 0.8347, 0.5842], ["H", "18h", 0.1339, 0.8661, 0.7239], ["H", "18h", 0.1445, 0.8555, 0.2199], ["S", "6c", 0, 0, 0.1519], ["S", "6c", 0, 0, 0.3429], ["O", "6c", 0, 0, 0.1963], ["O", "6c", 0, 0, 0.2986], ["O", "18h", 0.116, 0.884, 0.1368], ["O", "18h", 0.1159, 0.8841, 0.6419], ["O", "18h", 0.1213, 0.8787, 0.9353], ["O", "18h", 0.1298, 0.8702, 0.4267]], "relaxed_in": "r²SCAN+rVV10", "starting_structure": "a calculated one from the Materials Project"}, "ground_state": {"method": "r²SCAN+rVV10", "program": "dft", "energy_above_hull_meV_per_atom": 0, "magnetic_order": "none"}, "notes_on_the_results": {"notes": ["Every transition is moved up by 1.34 eV, which makes the least direct gap 8.23 eV, as in HSE06. The band gap in HSE06 is 7.95 eV, and without phonons nothing is absorbed between the two.", "The transition across r²SCAN+rVV10's least direct gap, at Γ, is forbidden or nearly so: its Kane energy 2|p|²/m is under 0.01 eV. The first transition at that point whose mean Kane energy is 1 eV or more lies 0.70 eV higher.", "Direct absorption that is under 1 per μm, but can still matter in a thick piece, begins at the least direct gap of 8.23 eV.", "Some polarisation reaches 1 per μm at 8.44 eV, and at 8.83 eV all of them do, a spread of 0.39 eV. By axis, it is first reached at 8.44 eV across c and 8.83 eV along c.", "Up to 15 eV, the mean ε₂, smoothed, has peaks of 3.9 at 11.9 eV and 2.6 at 14.2 eV."]}, "run_times": {"this_property": ["HSE06 single point with band energies (51 atoms, 16 k-points, bands at 2 k-points): 36 s on 16 vCPUs (AMD EPYC).", "r²SCAN+rVV10 single point with independent-particle optics, 2 runs (51 atoms, 32 k-points): 25 s (1 k-point for the optics, 97 empty bands) and 9.2 min (135 empty bands) on 16 vCPUs (AMD EPYC).", "Together these used 2.7 vCPU-hours."]}}